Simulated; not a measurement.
{"formula": "Sr2AlTiS5", "space_group": "Cmc2_1", "property": "Bader charges", "method": {"name": "r²SCAN, with Bader's analysis of the density", "program": "our DFT code", "known_error": "In our tests on over 100 crystals, our DFT code's and VASP's mean charges of an element differed by 0.01 e in the median, and by about 0.3 e at most, in perchlorates, where our DFT code's match a calculation with all the electrons."}, "notes": ["Sites are numbered by element in the order of the structure's list, and are given only where an element's atoms differ by 0.05 e or more.", "A Bader charge is not an oxidation state: in a salt it's usually smaller, and in an alloy it also counts how the atoms share the space.", "Our own script averages the atoms' charges, and gives any maximum of the density on a bond between two like atoms of a non-metal or metalloid to those atoms.", "The remaining notes are on the crystal's structure and ground state.", "r²SCAN can choose the wrong magnetic order, or give one to a crystal that really has none."], "caution": "The crystal's structure or ground state is in some doubt; see the notes after the results.", "values": {"mean_charges_e": {"Sr": 1.55, "Al": 2.35, "Ti": 1.7, "S": -1.43}, "charges_of_unlike_sites_e": {"S1": -1.54, "S2": -1.3, "S3": -1.47, "S4": -1.31, "S5": -1.53}, "mean_basin_volumes_Å3": {"Sr": 18.3, "Al": 5.1, "Ti": 10.4, "S": 29.7}}, "structure": {"cell": {"a": 3.864, "b": 17.115, "c": 12.154}, "sites": [["Sr", "4a", 0, 0.1187, 0], ["Sr", "4a", 0, 0.1325, 0.3742], ["Al", "4a", 0, 0.4366, 0.249], ["Ti", "4a", 0, 0.2134, 0.6607], ["S", "4a", 0, 0.0535, 0.6474], ["S", "4a", 0, 0.2923, 0.0311], ["S", "4a", 0, 0.3104, 0.3056], ["S", "4a", 0, 0.35, 0.6819], ["S", "4a", 0, 0.5003, 0.4059]], "relaxed_in": "r²SCAN", "starting_structure": "a calculated one from the Alexandria database"}, "ground_state": {"method": "r²SCAN", "program": "our DFT code", "energy_above_hull_meV_per_atom": 40, "magnetic_order": "antiferromagnetic"}, "notes_on_the_results": {"notes": ["The remaining notes are on the crystal's structure and ground state.", "Without a U, the gap in r²SCAN of a compound with moments on an open d shell can be several times too narrow."]}, "run_times": {"this_property": ["Our DFT code, r²SCAN single point with Bader charges (18 atoms, 144 k-points, spin-polarised): 96 s on 16 vCPUs (AMD EPYC)."]}}